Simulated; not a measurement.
{"formula": "DyCoC", "space_group": "P4_2/mmc", "property": "magnetic moments under pressure", "method": {"name": "r²SCAN, from cells of slightly less and more volume with the shape and atoms relaxed, at 0 K", "program": "our DFT code", "known_error": "In our tests of r²SCAN on three strongly magnetic metals, the net moment's fall with pressure was within 12% of the measured one in two of them, but three times too small in YFe₂, and in 29 crystals whose d ln m/d ln V was 1 or more, another meta-GGA found no magnetic order in half, and typically differed by a factor of two in the rest; none of those tests used our PAW files with 4f in the core."}, "notes": ["The remaining notes are on the crystal's structure and ground state.", "Dy is calculated as trivalent, with its 4f electrons held in the core, so their moment and levels are left out. Its PAW file is pslibrary's, regenerated with an added f projector that was set by agreement with VASP.", "r²SCAN can give a metal moments that are too large, or that the real one lacks, and can choose the wrong order."], "structure": {"cell": {"a": 3.626, "c": 6.91}, "sites": [["Dy", "2e", 0, 0, 0.25], ["Co", "2b", 0.5, 0.5, 0], ["C", "2c", 0, 0.5, 0]], "relaxed_in": "r²SCAN", "starting_structure": "a calculated one from the Materials Project"}, "values": {"log_moment_slope_with_log_volume": 1.28, "hydrostatic_bulk_modulus_GPa": 137}, "ground_state": {"method": "r²SCAN", "program": "our DFT code", "energy_above_hull_meV_per_atom": 0, "magnetic_order_without_4f_moments": "antiferromagnetic"}, "notes_on_the_results": {"notes": ["With 2% less and more volume (steps of 0.02 in ln V), and the shape and atoms relaxed, in the same magnetic order, the pressure changes by +2.85 and −2.63 GPa, which is a bulk modulus of 137 GPa. Each 1% of volume changes a by 0.28% and c by 0.44%.", "The integral of the spin density's size, which is 0.58 μB per atom, changes by −2.60% when squeezed and by +2.51% when stretched, so d ln m/d ln V is 1.28."]}, "run_times": {"this_property": ["Our DFT code, r²SCAN relaxation in a fixed cell, 5 runs (24 atoms, 245 k-points, spin-polarised): from 26 s (1 step) to 52 s (3 steps) on 16 vCPUs (AMD EPYC), summing to 3.2 min."]}}